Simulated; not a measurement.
{"formula": "Ba3CuIn", "space_group": "C2/m", "property": "orbital make-up of the electronic states", "method": {"name": "r²SCAN, with Löwdin's projections of the states", "program": "our DFT code", "known_error": "In our tests on 61 crystals, our DFT code and VASP agreed within 0.05 eV on a centre and 1 point on a share nine times in ten, but another choice of orbitals often changes a share by 10 to 60% of itself, and typically moves a centre by 0.1 eV, or by 0.3 for an early metal's d and 0.7 for a metal's p."}, "notes": ["Our DFT code projects the states on free atoms' orbitals, made orthogonal by Löwdin's method, and our own script averages over energy, so counts and shares are approximate.", "A shell's centre is the mean energy of the middle 80% of its filled states, over all its element's atoms, and its marks are the means around their 10% and 90% points. Its count includes its share of the bonds, so a formally empty shell has one too.", "Energies are from the Fermi level, and states are counted down to −12 eV, or −17 for Ba 5p, In 5s and In 5p. A shell may have gaps between its marks, so its centre is a mean and needn't be a level. Weight in a distant band can pull a mark far out, and the centre too.", "Densities of states are of both spins, and are converged to about 5%, except beside narrow peaks and in dips. Those at the Fermi level are averaged over about 0.1 eV, so beside a steep edge they take in its tail.", "The rest of the states lies in shells that aren't named, such as most elements' outer s, or in no orbital, as between the atoms. Most metals' empty p shells aren't projected on, so their neighbours' counts and shares take in part of that weight.", "The empty d shell of Ba is projected on for the shares, and not for the counts.", "The d shell of Ba is wide enough to take in part of the neighbours' states, so its weight at the Fermi level can be too high.", "These states are calculated without spin–orbit coupling, which would split Ba 5p and In 5p.", "The remaining notes are on the crystal's structure and ground state.", "r²SCAN can give a metal moments that are too large, or that the real one lacks, and can choose the wrong order."], "structure": {"cell": {"a": 19.42, "b": 4.447, "c": 10, "beta": 92.49}, "sites": [["Ba", "4i", 0.0392, 0, 0.3271], ["Ba", "4i", 0.2498, 0, 0.6987], ["Ba", "4i", 0.3911, 0, 0.0527], ["Cu", "4i", 0.2302, 0, 0.032], ["In", "4i", 0.3896, 0, 0.4164]], "relaxed_in": "r²SCAN", "starting_structure": "a calculated one from the Alexandria database"}, "values": {"filled_shells": {"Ba 5p": {"electrons_per_atom": 6.0, "centre_eV": -14.42, "lower_mark_eV": -14.7, "upper_mark_eV": -14.2}, "Cu 3d": {"electrons_per_atom": 9.9, "centre_eV": -3.01, "lower_mark_eV": -3.6, "upper_mark_eV": -2.4}, "In 5s": {"electrons_per_atom": 1.7, "centre_eV": -4.93, "lower_mark_eV": -5.5, "upper_mark_eV": -3.4}, "In 5p": {"electrons_per_atom": 3.0, "centre_eV": -0.83, "lower_mark_eV": -3.3, "upper_mark_eV": -0.2}}, "states_at_the_fermi_level_per_eV_per_atom": 0.71, "mean_states_per_eV_per_atom_in_ranges_from_the_fermi_level": {"−1.5 to 0 eV": 0.77, "−0.3 to 0 eV": 0.82, "0 to 0.3 eV": 0.91, "0 to 1.5 eV": 1.19}, "shares_at_the_fermi_level_percent": {"Ba 5d": 58, "In 5p": 23, "In 5s": 1, "Cu 3d": 1, "the rest": 17}, "states_at_the_fermi_level_per_eV_per_atom_of_its_element": {"Ba 5d": 0.69, "Cu 3d": 0.035, "In 5s": 0.04, "In 5p": 0.8}}, "ground_state": {"method": "r²SCAN", "program": "our DFT code", "energy_above_hull_meV_per_atom": 85, "magnetic_order": "ferromagnetic"}, "notes_on_the_results": {"notes": ["Within 1.5 eV of the Fermi level the density of states, per eV and atom and averaged over about 0.1 eV, is highest (1.38) at +1.45 eV. Within 1.5 eV of the Fermi level it is lowest (0.67) at −1.10 eV."]}, "run_times": {"this_property": ["Our DFT code, r²SCAN single point with density of states, 2 runs (10 atoms, 256 k-points, 1,575-point k-mesh for the density of states, spin-polarised): 14 to 15 min each on 16 vCPUs (AMD EPYC).", "Our DFT code, r²SCAN single point with density of states, 2 runs (10 atoms, 864 k-points, 1,575-point k-mesh for the density of states, spin-polarised): 21 to 22 min each on 32 vCPUs (Intel Xeon).", "Our DFT code, r²SCAN single point with density of states, with its SCF unconverged, 2 runs (10 atoms, 864 k-points, 1,575-point k-mesh for the density of states, spin-polarised): 15 min each on 16 vCPUs (AMD EPYC).", "Together these used 39 vCPU-hours.", "Of these, the runs added for the analysis of the shells (methods run: r²SCAN) used 19 vCPU-hours.", "Of these, the runs added for the analysis of the Fermi level (methods run: r²SCAN) used 19 vCPU-hours.", "A calculation may also rest on runs that weren't added for it."]}}